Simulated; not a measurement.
{"formula": "SrPdAg2In", "space_group": "Imm2", "property": "plasma frequency and Fermi velocity", "method": {"name": "r²SCAN", "program": "The DFT code and BoltzTraP2 26.3.1", "known_error": "In our tests on 28 metals, its plasma frequencies missed the measured ones by 13% in the median and were mostly too high, most of all in the magnets Fe and FeSn, at 1.7 and 2.6 times the measured."}, "notes": ["BoltzTraP2 interpolated the bands from 306 irreducible k-points. The sums over the Fermi surface are at 300 K, without spin–orbit coupling. The plasma frequency is Drude's, unscreened. All electrons are taken to have one mean free path λ, which isn't calculated. Correlations that make electrons heavier are left out."], "structure": {"cell": {"a": 4.129, "b": 4.494, "c": 12.463}, "sites": [["Sr", "2a", 0, 0, 0], ["Pd", "2a", 0, 0, 0.401], ["Ag", "2a", 0, 0, 0.6168], ["Ag", "2b", 0, 0.5, 0.2699], ["In", "2b", 0, 0.5, 0.7593]], "relaxed_in": "r²SCAN", "starting_structure": "a calculated one from the Alexandria database"}, "values": {"plasma_frequency_eV": 5.41, "rms_fermi_velocity_1e5_m_per_s": 7.73, "resistivity_times_mean_free_path_1e-16_ohm_m2": 14.1, "lowest_plasma_frequency_eV": 4.87, "highest_plasma_frequency_eV": 5.88, "resistivity_times_mean_free_path_along_best_axis_1e-16_ohm_m2": 12.0, "resistivity_times_mean_free_path_along_worst_axis_1e-16_ohm_m2": 16.8}, "ground_state": {"method": "r²SCAN", "program": "dft", "energy_above_hull_meV_per_atom": 90, "magnetic_order": "none"}, "notes_on_the_results": {"notes": ["The plasma frequency is 5.88 eV along b, 5.44 along a and 4.87 along c, with a root mean square of 5.41. On their own k-mesh, these sums have 0.43 states per eV and atom at the Fermi level.", "The resistivity times λ is 12.0 × 10⁻¹⁶ Ω m² along b, 14.3 along a and 16.8 along c, with a harmonic mean of 14.1."]}, "run_times": {"this_property": ["r²SCAN single point with band energies, 3 runs (5 atoms, 392 k-points): from 20 s (bands at 112 k-points) to 50 s (bands at 320 k-points) on 4 vCPUs (AMD EPYC), summing to 2.0 min.", "BoltzTraP2, band interpolation and Boltzmann transport, 2 runs (5 atoms, 4 bands): 10 s (306 irreducible k-points) and 11 s (112 irreducible k-points) on 4 vCPUs (AMD EPYC).", "Together these used 9.3 vCPU-minutes."]}}